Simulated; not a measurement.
{"formula": "EuF2", "space_group": "Fm-3m", "property": "relaxed structure and ground state", "method": {"name": "revPBE", "program": "dft", "in_general": "The crystal is relaxed with density functional theory in a plane-wave PAW code, using revPBE, a GGA functional, with spin. DFT starts from a learned potential's guess (PET-MAD or PET-OMat) where that lies near the starting structure, and from the starting structure too where the guess goes far. A few collinear magnetic orders are tried wherever a moment survives, and the relaxation keeps the starting symmetry unless such an order lowers it. All this is at 0 K, for perfectly ordered crystals, without zero-point energy, spin–orbit coupling, a Hubbard U or long-range dispersion forces.", "caveats": ["The ground state's runs didn't search the filling of the open d or f shell, so a state of lower energy, perhaps with a gap, may have been missed."]}, "notes": ["Eu's 4f electrons are in the valence. Functionals often place such levels poorly, and we haven't tested revPBE on them."], "caution": "Some of these results are doubtful; see the notes after them.", "structure": {"cell": {"a": 5.967}, "sites": [["Eu", "4a", 0, 0, 0], ["F", "8c", 0.25, 0.25, 0.25]], "relaxed_in": "revPBE", "starting_structure": "a measured one from the Crystallography Open Database", "before_relaxation": {"space_group": "Fm-3m", "cell": {"a": 5.796}, "sites": [["Eu", "4a", 0, 0, 0], ["F", "8c", 0.25, 0.25, 0.25]]}}, "values": {"volume_Å3_per_atom": 17.7, "density_g_per_cm3": 5.94, "formation_energy_eV_per_atom": -3.64, "band_gap_eV": 0.0, "magnetic_order": "ferromagnetic", "net_spin_moment_μB_per_formula_unit": 7.0, "largest_atomic_spin_moment_μB": 6.79}, "measured": ["Measured at an unlisted temperature: a = 5.796 Å (Naturwissenschaften 26, 495, 1938; COD 1010395). Cells that old were often given in kX units, and so may be 0.2% too short. The relaxed volume is 9.1% larger."], "notes_on_the_results": {"notes": ["Relaxed EuF₂: space group Fm-3m, 3 atoms in the primitive cell, 17.70 Å³ per atom, 5.94 g/cm³", "Neighbours: Eu has 8 F at 2.58 Å [EuF₈ cube]. F has 4 Eu at 2.58 Å.", "Formation energy: −3.640 eV per atom, from bcc Eu (space group Im-3m, antiferromagnetic in revPBE) and F₂ molecules.", "Magnetism: undecided, since the lowest states are too close to rank with confidence. One has opposed spins and no net moment, and the results here are for another, which is ferromagnetic, with a net moment of 7.00 μB per formula unit (μ₀M = 1.536 T). The moments within atomic spheres, whose radii are about 0.4 of each atom's shortest bond and so grow with it, are Eu 6.79 μB.", "This is the lowest state found from four collinear starts. On the structure relaxed from parallel spins, rougher runs with fewer k-points give the states these energies in meV per Eu, by the share of Eu–Eu pairs that are opposed: parallel, 0; half at 4.22 Å and all at 5.97 Å, +0.5; 2/3 at 4.22 Å and 1/3 at 5.97 Å, +0.6; 2/3 at 4.22 Å and none at 5.97 Å, +0.7. With the full k-points, and relaxed only where that promised a gain, the best other state lies 0.3 meV per Eu higher.", "Band gap (revPBE): none, or under 0.05 eV, as the valence and conduction bands touch or nearly do. The density of states at the Fermi level, averaged over about 0.1 eV, is 0.06 per eV per atom. Its spin polarisation is 100%, in favour of the majority spin. It is a half-metal: the minority spin has a gap of 6.87 eV, with the Fermi level 6.66 eV above the gap's lower edge."]}, "run_times": {"this_calculation": ["revPBE single point, 8 runs (spin-polarised): from 1 s (3 atoms, 6×6×6 k-mesh) to 25 s (6 atoms, 2,048 k-points) on 4 vCPUs (Intel Xeon), summing to 43 s.", "revPBE single point (12 atoms, 1,024 k-points, spin-polarised): 68 s on 16 vCPUs (Intel Xeon).", "revPBE relaxation, 2 runs (3 atoms, spin-polarised): 8 s (9×9×9 k-mesh, 5 steps) and 24 s (16×16×16 k-mesh, 4 steps) on 4 vCPUs (Intel Xeon).", "revPBE single point with band energies, 3 runs (3 atoms, 16×16×16 k-mesh, spin-polarised): from 6 s (bands at 5 k-points) to 13 s (bands at 413 k-points) on 4 vCPUs (Intel Xeon), summing to 29 s.", "Together these used 25 vCPU-minutes."]}}